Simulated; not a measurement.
{"formula": "Sr2Pd3PtGe4", "space_group": "P-4m2", "property": "electric field gradients and quadrupole couplings", "method": {"name": "r²SCAN", "program": "our DFT code", "known_error": "These runs use's own PAW data, which differ from the ground state's."}, "notes": ["The gradients are for atoms at rest. Vzz is the tensor's principal value of largest size. A coupling is the size of eQVzz/h, for the isotope's tabulated quadrupole moment Q (Stone, IAEA, INDC(NDS)-0833, 2021). A site's number counts its element's sites in the structure's order.", "Spin–orbit coupling is left out, which can move the gradients at and beside Pt. In our tests it moved some heavy elements' by next to nothing, and Bi's in Bi₂Se₃ by over half.", "We haven't compared a gradient at Pt with measurement, so the known error doesn't cover it."], "caution": "Some of these results are doubtful; see the notes after them.", "structure": {"cell": {"a": 4.378, "c": 10.309}, "sites": [["Sr", "2g", 0, 0.5, 0.2532], ["Pd", "1a", 0, 0, 0], ["Pd", "2g", 0, 0.5, 0.6281], ["Pt", "1b", 0.5, 0.5, 0], ["Ge", "1c", 0.5, 0.5, 0.5], ["Ge", "1d", 0, 0, 0.5], ["Ge", "2g", 0, 0.5, 0.8765]], "relaxed_in": "r²SCAN", "starting_structure": "a calculated one from the Alexandria database"}, "values": {"sites": {"Sr": {"Vzz_1e21_V_per_m2": 0.75, "asymmetry": 0.92, "isotope": "87Sr", "quadrupole_coupling_size_MHz": 5.52, "highest_NQR_line_MHz": 0.854}, "Pd1": {"Vzz_1e21_V_per_m2": 5.35, "asymmetry": 0.0, "isotope": "105Pd", "quadrupole_coupling_size_MHz": 85.4, "highest_NQR_line_MHz": 25.6}, "Pd2": {"Vzz_1e21_V_per_m2": -1.94, "asymmetry": 0.11, "isotope": "105Pd", "quadrupole_coupling_size_MHz": 30.9, "highest_NQR_line_MHz": 9.26}, "Pt": {"Vzz_1e21_V_per_m2": 6.75, "asymmetry": 0.0, "Vzz_axis": "along c"}, "Ge1": {"Vzz_1e21_V_per_m2": -10.8, "asymmetry": 0.0, "isotope": "73Ge", "quadrupole_coupling_size_MHz": 51.0, "highest_NQR_line_MHz": 8.5}, "Ge2": {"Vzz_1e21_V_per_m2": -10.8, "asymmetry": 0.0, "isotope": "73Ge", "quadrupole_coupling_size_MHz": 51.4, "highest_NQR_line_MHz": 8.56}, "Ge3": {"Vzz_1e21_V_per_m2": 1.42, "asymmetry": 0.4, "isotope": "73Ge", "quadrupole_coupling_size_MHz": 6.72, "highest_NQR_line_MHz": 1.11}}}, "ground_state": {"method": "r²SCAN", "program": "our DFT code", "energy_above_hull_meV_per_atom": 31, "magnetic_order": "none"}, "notes_on_the_results": {"notes": ["By Löwdin's projections in our DFT code, Pt's d orbitals hold 8.99 electrons, and dxy + dx²−y² − (dxz + dyz)/2 − dz² is −0.09, with z along the axis of Vzz. These counts move charge from anions to cations, so they compare only between sites with like neighbours, and to about 0.03 electron. A positive imbalance makes Vzz more positive, but uneven p orbitals, which aren't counted, often outweigh it.", "The gradient at Pd1, Pd2 and Pt is what is left of large parts that cancel. In our repeats of gradients over 0.3 × 10²¹ V/m² that passed our other checks, our DFT code's and VASP's sizes differed by over a quarter at 3 of 36 sites of Pd.", "At Sr, Pd1, Pd2, Ge1, Ge2 and Ge3, a coarser mesh of k-points may change the gradient by up to a quarter, or by 0.04 × 10²¹ V/m² where it is small.", "Where the asymmetry is near 1, Vzz's sign and axis say little."]}, "run_times": {"this_property": ["Our DFT code, r²SCAN single point with electric field gradients (10 atoms, 1,960 k-points): 1.8 min on 4 vCPUs (Intel Xeon).", "Our DFT code, r²SCAN single point with electric field gradients on a coarser k-mesh as a check (10 atoms, 968 k-points): 90 s on 4 vCPUs (Intel Xeon).", "Our DFT code, r²SCAN single point (10 atoms, 432 k-points): 43 s on 4 vCPUs (AMD EPYC).", "Together these used 16 vCPU-minutes."]}}